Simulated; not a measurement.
{"formula": "CaCu3Se3", "space_group": "R-3", "property": "band gap", "method": {"name": "HSE06, without phonons or spin–orbit coupling", "program": "dft", "known_error": "In our tests HSE06 closed several narrow gaps, of up to 0.3 eV, and an optical one of 0.75 eV. A zero can also be false where the real crystal has a lower symmetry."}, "notes": ["The calculation keeps the crystal's symmetry, so it could miss a gap that needs orbitals or charges to order, or atoms to pair."], "structure": {"cell": {"a": 6.907, "c": 20.586}, "sites": [["Ca", "6c", 0, 0, 0.1663], ["Cu", "18f", 0.0017, 0.342, 0.6257], ["Se", "18f", 0.0011, 0.3283, 0.413]], "relaxed_in": "r²SCAN", "starting_structure": "a calculated one from the Alexandria database"}, "values": {"band_gap_eV": 0.0}, "ground_state": {"method": "r²SCAN", "program": "dft", "energy_above_hull_meV_per_atom": 47, "band_gap_eV": 0.0, "magnetic_order": "none"}, "run_times": {"this_property": ["HSE06 single point with band energies (14 atoms, 4×4×4 k-mesh, bands at 5 k-points): 71 s on 16 vCPUs (AMD EPYC).", "HSE06 single point (14 atoms, 4×4×4 k-mesh): 38 s on 16 vCPUs (AMD EPYC).", "Together these used 29 vCPU-minutes."]}}